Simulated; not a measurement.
{"formula": "ZrAuZn3", "space_group": "P2_1/m", "property": "plasma frequency and Fermi velocity", "method": {"name": "r²SCAN", "program": "The DFT code and BoltzTraP2 26.3.1", "known_error": "In our tests on 28 metals, its plasma frequencies missed the measured ones by 13% in the median and were mostly too high, most of all in the magnets Fe and FeSn, at 1.7 and 2.6 times the measured."}, "notes": ["BoltzTraP2 interpolated the bands from 935 irreducible k-points. The sums over the Fermi surface are at 300 K, without spin–orbit coupling. The plasma frequency is Drude's, unscreened. All electrons are taken to have one mean free path λ, which isn't calculated. Correlations that make electrons heavier are left out."], "caution": "The crystal's structure or ground state is in some doubt; see the notes after the results.", "values": {"plasma_frequency_eV": 3.4, "rms_fermi_velocity_1e5_m_per_s": 4.73, "resistivity_times_mean_free_path_1e-16_ohm_m2": 21.6, "lowest_plasma_frequency_eV": 2.71, "highest_plasma_frequency_eV": 4.32, "resistivity_times_mean_free_path_along_best_axis_1e-16_ohm_m2": 13.2, "resistivity_times_mean_free_path_along_worst_axis_1e-16_ohm_m2": 35.8}, "structure": {"cell": {"a": 7.005, "b": 4.147, "c": 5.887, "beta": 108.65}, "sites": [["Zr", "2e", 0.2017, 0.25, 0.1758], ["Au", "2e", 0.4472, 0.25, 0.8105], ["Zn", "2e", 0.0188, 0.25, 0.6419], ["Zn", "2e", 0.6318, 0.25, 0.4862], ["Zn", "2e", 0.7993, 0.25, 0.16]], "relaxed_in": "r²SCAN", "starting_structure": "a calculated one from the Alexandria database"}, "ground_state": {"method": "r²SCAN", "program": "dft", "energy_above_hull_meV_per_atom": 36, "magnetic_order": "none"}, "notes_on_the_results": {"notes": ["The plasma frequency is 4.32 eV along b, 2.93 at 12° from the normal to the bc plane and 2.71 at 12° from c, with a root mean square of 3.40. On their own k-mesh, these sums have 0.32 states per eV and atom at the Fermi level.", "The resistivity times λ is 13.2 × 10⁻¹⁶ Ω m² along b, 28.6 at 7° from [101] and 35.8 at 18° from [10−1], with a harmonic mean of 21.6.", "The remaining notes are on the crystal's structure and ground state.", "The crystal's relaxation moved far from the starting structure."]}, "run_times": {"this_property": ["r²SCAN single point with band energies, 5 runs (10 atoms, 294 k-points): from 9 s (bands at 143 k-points) to 21 s (bands at 935 k-points) on 16 vCPUs (AMD EPYC), summing to 75 s.", "BoltzTraP2, band interpolation and Boltzmann transport, 3 runs (10 atoms): from 4 s (7 bands, 143 irreducible k-points) to 7 s (7 bands, 935 irreducible k-points) on 4 vCPUs (Intel Xeon), summing to 15 s.", "Together these used 21 vCPU-minutes."]}}